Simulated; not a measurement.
{"material": "amorphous Si₈₅C₁₅ at 2.364 g/cm³", "nominal_atomic_percent": {"C": 15.0, "Si": 85.0}, "how_its_cells_were_made": "Learned potentials (NEPs) cooled 6 melts of about 100 atoms (starting temperature 2800 to 3100 K) at 6.3 to 98 K/ps, at the stated density. Of several coolings of each, the amorphous one of lowest energy was annealed by the learned potential PET-MAD. The amorphous ones were 6 from the NEP fitted to PBEsol. VASP, in r²SCAN+rVV10 without spin, then relaxed each glass's atoms at 0 K. Springs hindered gas molecules from forming while it was hot. The density is an input. So fast a quench leaves far more dangling bonds than a real film has, and the composition may really crystallise or unmix.", "cell": "Number 3 of 6. One cell's values scatter about the glass's.", "atoms_in_the_cell": {"C": 15, "Si": 85}, "structure": {"method": "A learned potential's quench, last relaxed in r²SCAN+rVV10 by our DFT code.", "cubic_cell_side_angstrom": 12.172, "positions_angstrom": {"C": [[2.01, 6.75, 4.55], [11.48, 3.91, 8.28], [2.25, 2.17, 11.33], [2.84, 5.12, 0.18], [11.54, 6.44, 6.51], [9.15, 5.95, 8.84], [12.08, 6.64, 9.53], [2.23, 4.55, 9.25], [10.23, 1.73, 10.19], [3.03, 7.43, 10.46], [1.3, 1.68, 7.93], [2.17, 7.26, 7.56], [0.0, 4.15, 11.34], [1.74, 4.26, 6.25], [0.41, 11.76, 9.98]], "Si": [[4.02, 3.97, 8.59], [9.28, 8.96, 1.01], [11.27, 8.38, 9.29], [2.51, 6.98, 0.06], [6.14, 6.84, 4.31], [3.89, 7.17, 4.93], [8.67, 7.74, 9.18], [9.42, 11.02, 2.15], [10.18, 10.03, 5.83], [8.26, 1.66, 9.8], [11.49, 5.92, 11.22], [8.47, 10.37, 4.17], [3.91, 0.36, 8.84], [4.18, 2.39, 11.52], [6.43, 5.45, 1.08], [1.83, 6.49, 9.23], [8.49, 11.5, 9.42], [1.2, 5.6, 3.33], [11.72, 10.86, 2.86], [7.48, 2.01, 0.05], [1.83, 10.3, 5.2], [4.32, 1.4, 3.34], [1.83, 4.01, 11.06], [9.0, 1.05, 1.58], [3.43, 8.44, 1.69], [5.28, 2.13, 9.49], [1.79, 0.94, 9.73], [3.47, 11.97, 5.02], [1.21, 11.61, 1.25], [3.52, 3.44, 6.35], [8.0, 6.56, 5.82], [8.44, 10.81, 7.18], [7.75, 5.22, 7.74], [5.27, 5.02, 3.06], [0.97, 3.62, 4.59], [11.04, 5.72, 8.21], [0.96, 10.07, 9.3], [4.65, 4.86, 11.78], [2.39, 8.49, 3.83], [5.42, 5.77, 8.28], [10.31, 5.84, 5.16], [5.35, 10.66, 5.47], [8.2, 2.86, 7.57], [5.36, 1.27, 1.04], [8.23, 4.27, 0.25], [5.39, 11.15, 0.43], [1.13, 3.59, 7.94], [5.68, 9.23, 1.75], [10.57, 1.23, 12.0], [7.4, 2.24, 5.32], [7.22, 7.73, 0.84], [10.95, 9.25, 11.54], [1.33, 6.17, 6.2], [11.84, 0.9, 7.17], [7.31, 11.99, 5.47], [7.64, 8.57, 7.21], [11.94, 11.45, 5.23], [6.87, 8.1, 10.76], [5.26, 3.16, 4.64], [6.4, 9.19, 3.93], [3.08, 10.37, 0.38], [0.21, 7.66, 0.34], [2.43, 2.64, 2.85], [9.38, 5.14, 10.55], [10.94, 3.46, 10.03], [11.87, 11.43, 11.7], [10.8, 3.47, 4.92], [9.17, 2.62, 3.46], [4.87, 6.73, 10.31], [11.24, 8.44, 2.26], [9.96, 4.32, 1.89], [1.45, 1.78, 0.91], [2.92, 1.23, 6.89], [10.89, 0.17, 9.25], [4.71, 10.39, 9.23], [1.43, 9.04, 7.19], [11.67, 3.12, 0.68], [11.09, 6.23, 3.0], [2.96, 4.77, 2.03], [6.6, 10.45, 10.62], [5.34, 9.22, 7.32], [4.03, 7.3, 7.16], [10.5, 2.81, 7.08], [2.91, 9.34, 10.39], [11.4, 8.31, 6.84]]}}, "density": {"method": "It's an input.", "g_per_cm3": 2.36}, "pressure": {"method": "The static pressure at that density, in r²SCAN+rVV10 by our DFT code.", "known_error": "It was within 1.5 GPa of VASP's in 19 films. It depends on the quench, and isn't a prediction of a deposited film's stress.", "gpa": -3.1}, "thermal_conductivity": {"method": "Calculated by the harmonic theory of Allen and Feldman, in r²SCAN+rVV10 without spin, by our plane-wave PAW DFT code. That relaxed the cell's atoms again at its volume, to 0.003 eV/Å, and found its force constants by perturbation theory, at 500 eV and the k-point (¼, ¼, ¼). They were interpolated to 4×4×4 wavevectors. The long-ranged forces of the Born charges are left out in this cell, where the filled and empty levels at that k-point, which may be a defect's, lie within 0.5 eV, and the levels there are smeared by 0.05 eV. A mode's diffusivity sums its couplings to the others by the heat flux, and we gave that sum's delta function a Gaussian's standard deviation of 1.2 meV, which is four spacings of the lower half of the modes. The modes have Bose–Einstein statistics, and the structure is frozen at every temperature. Anharmonicity, the long free paths of sound waves, any electrons' heat and a film's interfaces are left out.", "known_error": "It failed its check, and can read far too low. For 17 films of silicon nitride, silicon and carbon at room temperature, it gave a median 0.7 of the measured value, and 0.4 to 1.0 for eight in ten. It told them apart no better than one constant does. Hydrogenated silicon came out at a third of the measured value, and a bulk diamond-like carbon at under a tenth. Three carbon films read 0.8 to 1.5 at room temperature, and 0.4 to 0.9 at 100 K.", "cautions": ["Some of these results are doubtful; see the notes after them."], "at_300_k_w_per_m_k": 0.746, "along_x_y_and_z_at_300_k_w_per_m_k": [0.714, 0.79, 0.733], "by_temperature_w_per_m_k": {"100 K": 0.42, "150 K": 0.572, "200 K": 0.66, "250 K": 0.713, "300 K": 0.746, "400 K": 0.782, "500 K": 0.801, "600 K": 0.811}, "notes_on_the_results": {"cautions": ["In this cell, halving or doubling the Gaussian changes the value at 300 K by 10%.", "In this cell, halving or doubling the Gaussian changes the value at 100 K by 17%."]}}, "run_times": ["r²SCAN+rVV10 relaxation, perturbation theory and Allen–Feldman sums in our DFT code (100 atoms): 726 s on 16 vCPUs (AMD EPYC)."]}